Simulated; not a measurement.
{"formula": "Ta2V2C3", "space_group": "C2/m", "property": "plasma frequency and Fermi velocity", "method": {"name": "r²SCAN", "program": "The DFT code and BoltzTraP2 26.3.1", "known_error": "In our tests on 28 metals, its plasma frequencies missed the measured ones by 13% in the median and were mostly too high, most of all in the magnets Fe and FeSn, at 1.7 and 2.6 times the measured."}, "notes": ["BoltzTraP2 interpolated the bands from 704 irreducible k-points. The sums over the Fermi surface are at 300 K, without spin–orbit coupling. The plasma frequency is Drude's, unscreened. All electrons are taken to have one mean free path λ, which isn't calculated. Correlations that make electrons heavier are left out."], "values": {"plasma_frequency_eV": 4.19, "rms_fermi_velocity_1e5_m_per_s": 3.9, "resistivity_times_mean_free_path_1e-16_ohm_m2": 11.8, "lowest_plasma_frequency_eV": 3.67, "highest_plasma_frequency_eV": 4.44, "resistivity_times_mean_free_path_along_best_axis_1e-16_ohm_m2": 10.6, "resistivity_times_mean_free_path_along_worst_axis_1e-16_ohm_m2": 14.7}, "structure": {"cell": {"a": 10.317, "b": 3.064, "c": 5.201, "beta": 106.11}, "sites": [["Ta", "4i", 0.3832, 0, 0.1426], ["V", "4i", 0.1466, 0, 0.3519], ["C", "2a", 0, 0, 0], ["C", "4i", 0.2475, 0, 0.7471]], "relaxed_in": "r²SCAN", "starting_structure": "a calculated one from the Alexandria database"}, "ground_state": {"method": "r²SCAN", "program": "dft", "energy_above_hull_meV_per_atom": 2, "magnetic_order": "none"}, "notes_on_the_results": {"notes": ["The plasma frequency is 4.44 eV along b, 4.41 at 4° from a and 3.67 at 4° from the normal to the ab plane, with a root mean square of 4.19.", "The resistivity times λ is 10.6 × 10⁻¹⁶ Ω m² at 11° from a, 10.8 along b and 14.7 at 11° from the normal to the ab plane, with a harmonic mean of 11.8."]}, "run_times": {"this_property": ["r²SCAN single point with band energies, 3 runs (7 atoms, 600 k-points): from 9 s (bands at 262 k-points) to 11 s (bands at 320 k-points) on 16 vCPUs (AMD EPYC), summing to 29 s.", "BoltzTraP2, band interpolation and Boltzmann transport, 2 runs (7 atoms, 4 bands): 4 s (262 irreducible k-points) and 5 s (704 irreducible k-points) on 4 vCPUs (AMD EPYC).", "Together these used 8.3 vCPU-minutes."]}}